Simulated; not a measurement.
{"formula": "Sr2LaZn3", "space_group": "Cmmm", "property": "electric field gradients and quadrupole couplings", "method": {"name": "r²SCAN", "program": "dft", "known_error": "In our tests on 74 crystals, 83 quadrupole couplings of various elements lay typically 10% from the measured ones, and within 25% four times in five, though small ones can be far off."}, "notes": ["The gradients are for atoms at rest. Vzz is the tensor's principal value of largest size. A coupling is the size of eQVzz/h, for the isotope's tabulated quadrupole moment Q (Stone, IAEA, INDC(NDS)-0833, 2021). A site's number counts its element's sites in the structure's order."], "caution": "Some of these results are doubtful; see the notes after them.", "values": {"sites": {"Sr1": {"Vzz_1e21_V_per_m2": -0.11, "asymmetry": 0.09, "isotope": "87Sr", "quadrupole_coupling_size_MHz": 0.785, "highest_NQR_line_MHz": 0.131}, "Sr2": {"Vzz_1e21_V_per_m2": 1.8, "asymmetry": 0.56, "isotope": "87Sr", "quadrupole_coupling_size_MHz": 13.2, "highest_NQR_line_MHz": 2.15}, "Sr3": {"Vzz_1e21_V_per_m2": -1.28, "asymmetry": 0.09, "isotope": "87Sr", "quadrupole_coupling_size_MHz": 9.46, "highest_NQR_line_MHz": 1.57}, "La": {"Vzz_1e21_V_per_m2": 3.79, "asymmetry": 0.01, "Vzz_axis": "along c", "isotope": "139La", "quadrupole_coupling_size_MHz": 18.9, "highest_NQR_line_MHz": 4.05}, "Zn1": {"Vzz_1e21_V_per_m2": null}, "Zn2": {"Vzz_1e21_V_per_m2": 0.64, "asymmetry": 0.67, "isotope": "67Zn", "quadrupole_coupling_size_MHz": 1.88, "highest_NQR_line_MHz": 0.524}}}, "structure": {"cell": {"a": 5.449, "b": 16.36, "c": 7.609}, "sites": [["Sr", "2a", 0, 0, 0], ["Sr", "2d", 0, 0, 0.5], ["Sr", "4i", 0, 0.3327, 0], ["La", "4j", 0, 0.3371, 0.5], ["Zn", "4l", 0, 0.5, 0.2613], ["Zn", "8n", 0, 0.1725, 0.2745]], "relaxed_in": "r²SCAN", "starting_structure": "a calculated one from the Alexandria database"}, "ground_state": {"method": "r²SCAN", "program": "dft", "energy_above_hull_meV_per_atom": 41, "magnetic_order": "none"}, "notes_on_the_results": {"notes": ["In 10²¹ V/m², Vzz comes out as −0.16 (asymmetry 0.01) at Zn1. That isn't given as a value, since it changes much with the k-points.", "At La, a coarser mesh of k-points changes the gradient by 6%.", "At Sr1, Sr2, Sr3 and Zn2, a coarser mesh of k-points may change the gradient by up to a quarter, or by 0.04 × 10²¹ V/m² where it is small."]}, "run_times": {"this_property": ["r²SCAN single point with electric field gradients, 2 runs (12 atoms): 14 s (270 k-points) and 21 s (540 k-points) on 16 vCPUs (AMD EPYC)."]}}